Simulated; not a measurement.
{"material": "amorphous SiO₂/largely crystalline HfO₂ with an oxide layer of 50% Ca and 50% Sm", "family": "dipole layers between amorphous silica and largely crystalline hafnia", "design": {"dopant": "Sm", "codopant": "Ca", "share": 50}, "added_cations_1e14_per_cm2": {"Ca": 3.63, "Sm": 3.63}, "method": "Learned potentials made this structure. NEP89 quenched the two films, and PET-MAD relaxed them, and then, with every mass set to 25 u, melted the middle of the stack at 5000 K, held it at 3200 K for 4.5 ps, cooled it to 1400 K in 9 ps and then to 100 K, and relaxed it. r²SCAN in our DFT code at 500 eV (PAW, Γ point, dipole correction) then relaxed it for up to 12 steps, towards 0.12 eV/Å. Atoms tagged 0 stayed where the potentials put them, and those tagged 2 moved as one body. The undoped stacks' and crystalline oxides' values were calculated beforehand in our DFT code, with the same PAW files. A threshold shift is the vacuum step of a blank, which is the same stack with a layer of HfO₂, less this stack's. The learned potential is poor for open 4f shells, so it melted Y in place of Sm, and only the DFT relaxation tells the two apart. There Sm is trivalent, with its 4f electrons held in the core, so their levels are left out of the gap.", "check_against_measurements": "This method missed its check: for six elements, differences between mean shifts were 0.32 V off, where 0.25 was allowed and predicting no change gives 0.44. That supports a large change's direction, and not its size. The other quantities are unchecked. No measured shift was compared for Ca. No measured shift was compared for Sm.", "limits": "There is no silicon channel, gate metal or fixed charge, and the layer was put at the interface by hand. The potentials have no explicit long-range electrostatics. PET-MAD's energies favour large dipoles more than r²SCAN's do, so it probably exaggerates differences between layers. The slab's free faces can set its gap. The melt's height is fixed by an assumed volume for each oxide, which the added thickness mostly repeats.", "note": "This is one small glass. Its step scatters from glass to glass by 0.6 to 1.2 V, depending on the layer, so only the mean of many is a prediction. A state's shares are as our DFT code divides it among the atoms, and another division would give other shares.", "caution": "Some of these results are doubtful; see the notes after them.", "zero_of_the_shifts": "The blank only adds HfO₂ to HfO₂, which should shift nothing, yet its vacuum step lies 0.26 ± 0.05 V from that of the stack with no layer, for an unknown cause. So the zero of these shifts is unsure by about that much, and those from the blank were mostly more negative than the measured ones.", "threshold_shift_of_all_cells_V": {"mean": -0.645, "standard_error": 0.078, "cells": 128, "mean_from_the_stack_with_no_layer": -0.38}, "r2SCAN": {"vacuum_step_hafnia_less_silica_eV": -1.193, "slab_gap_eV": 4.51, "highest_filled_state_shares": {"Si": 0.0, "O": 0.94, "Hf": 0.04, "Sm": 0.01, "Ca": 0.0}, "lowest_empty_state_shares": {"Si": 0.0, "O": 0.39, "Hf": 0.61, "Sm": 0.0, "Ca": 0.0}, "threshold_shift_V": -0.203, "largest_force_left_eV_per_angstrom": 0.276, "dopants": {"Ca": {"effective_coordination_number": 4.7, "oxygen_bond_angstrom": 2.324, "share_of_its_oxygens_on_Si": 0.65, "share_of_its_oxygens_on_Hf": 0.59}, "Sm": {"effective_coordination_number": 5.15, "oxygen_bond_angstrom": 2.274, "share_of_its_oxygens_on_Si": 0.38, "share_of_its_oxygens_on_Hf": 0.62}}, "Si_O_Si_bridges": 42, "oxygens_on_one_Si": 12, "O_O_bonds": 0}, "structure_from_the_learned_potentials": {"cell_angstrom": [10.5, 10.5, 29.0], "elements": "Si O O Si O O O O O O O O O O Si O O O O Si O Si O Si O O O Si O O Si O Si Si O O O O O Si O O Si Si Si Si Si O O O O O O Si Si O O O Si Si Si Si O O O O O O Si Si O O O O Hf O O Hf Hf O O Hf O O O O O Hf Hf O O Hf Hf O O Hf O O O O O Hf O O O Hf Hf Hf O O Hf O O O Hf O O O O O O O O Hf O Hf Hf Hf Hf O O O O O O O O Hf Hf Hf Hf O O O Sm O Sm O O O O O O O Ca O Ca Ca Sm Sm Ca O", "tags": "100111110011010010000000101011011001100100010100000110010011110011111001221221222221111112221121211121212221121212221122112211212111221212221111111111111111111111", "positions_angstrom": [[5.738, 4.73, 9.914], [6.033, 1.217, 6.477], [3.886, 8.082, 8.793], [4.136, 4.371, 12.492], [4.446, 0.491, 12.34], [4.585, 8.34, 12.897], [0.073, 0.615, 9.665], [6.217, 3.145, 9.808], [4.447, 2.524, 8.204], [1.002, 2.716, 5.44], [3.539, 2.883, 12.33], [8.022, 2.655, 11.778], [8.086, 0.843, 8.163], [1.416, 7.714, 9.9], [3.244, 1.565, 8.733], [6.092, 9.52, 8.009], [0.968, 6.117, 12.027], [9.304, 9.105, 8.212], [6.905, 5.936, 6.206], [1.547, 9.244, 6.044], [5.449, 5.414, 8.456], [9.769, 4.477, 8.673], [0.288, 3.91, 7.572], [2.596, 6.413, 6.167], [6.636, 9.946, 12.918], [10.462, 9.365, 5.765], [8.321, 10.131, 10.496], [6.982, 0.121, 7.179], [3.045, 5.252, 13.303], [4.538, 4.933, 10.995], [2.14, 1.703, 6.055], [9.529, 7.512, 11.225], [5.942, 4.657, 15.013], [4.805, 9.402, 8.98], [7.857, 9.764, 6.111], [8.914, 3.321, 9.397], [0.508, 5.469, 14.509], [8.753, 5.523, 7.982], [1.642, 5.239, 5.569], [3.111, 1.338, 12.673], [5.622, 3.816, 6.304], [9.032, 7.354, 6.148], [8.516, 5.862, 6.418], [1.008, 1.432, 10.73], [4.952, 2.414, 6.653], [9.422, 2.354, 12.636], [9.152, 8.893, 6.576], [4.192, 6.049, 6.147], [2.104, 0.169, 5.503], [2.278, 7.878, 5.462], [9.487, 4.816, 5.558], [2.423, 1.98, 10.058], [0.134, 2.562, 11.51], [5.515, 5.344, 6.82], [2.284, 7.912, 8.544], [5.318, 9.394, 10.514], [2.138, 6.531, 7.722], [2.01, 1.713, 7.691], [9.089, 10.443, 9.167], [1.637, 6.044, 13.492], [0.323, 6.764, 10.654], [7.689, 3.44, 10.436], [3.814, 0.082, 8.571], [1.738, 9.137, 7.647], [0.017, 5.4, 9.795], [1.776, 0.678, 12.0], [7.233, 5.068, 10.687], [2.038, 7.472, 14.166], [5.274, 9.568, 12.133], [0.465, 4.179, 5.982], [3.65, 2.209, 5.705], [3.048, 1.28, 14.279], [7.382, 9.9, 23.494], [2.134, 2.889, 23.511], [7.417, 8.0, 19.428], [2.134, 9.894, 23.499], [4.578, 6.386, 23.56], [2.434, 8.134, 19.333], [6.006, 2.89, 22.019], [9.822, 2.893, 23.557], [7.382, 2.897, 23.487], [0.761, 9.895, 22.027], [9.823, 6.396, 23.551], [1.022, 2.792, 19.922], [9.02, 8.499, 18.328], [9.05, 0.864, 18.289], [5.091, 9.671, 15.659], [9.533, 4.43, 15.599], [4.97, 2.984, 17.824], [2.134, 6.396, 23.509], [4.578, 2.884, 23.555], [0.764, 2.896, 22.036], [10.244, 6.505, 18.313], [0.384, 10.016, 16.089], [10.147, 4.644, 21.742], [4.879, 9.941, 17.615], [2.17, 8.142, 21.547], [8.681, 6.248, 19.514], [6.564, 9.869, 19.813], [3.608, 9.888, 19.324], [7.418, 8.144, 21.542], [7.582, 4.531, 19.335], [10.145, 8.146, 21.736], [8.673, 4.02, 17.533], [2.173, 4.647, 21.554], [8.676, 8.145, 23.124], [3.426, 1.137, 23.132], [7.427, 1.246, 19.408], [1.02, 9.844, 19.829], [7.42, 4.652, 21.538], [2.49, 1.138, 19.447], [4.577, 9.887, 23.558], [8.737, 2.895, 19.785], [9.823, 9.895, 23.55], [8.673, 1.144, 23.121], [7.417, 1.145, 21.536], [0.616, 4.703, 18.056], [3.74, 4.652, 17.604], [10.146, 1.148, 21.737], [4.89, 1.138, 21.736], [6.157, 1.13, 17.805], [7.55, 5.012, 14.963], [4.896, 4.641, 21.744], [3.426, 8.136, 23.133], [6.196, 2.903, 19.751], [4.903, 6.332, 18.016], [8.674, 4.644, 23.124], [10.445, 9.898, 18.027], [6.008, 9.89, 22.025], [3.642, 2.724, 19.377], [3.64, 1.122, 17.24], [1.046, 8.033, 17.808], [2.17, 1.149, 21.548], [4.894, 8.138, 21.742], [5.514, 3.243, 15.724], [7.383, 6.396, 23.503], [1.105, 1.206, 17.998], [0.764, 6.395, 22.032], [6.012, 6.391, 22.03], [3.429, 4.638, 23.138], [10.177, 2.81, 18.312], [6.181, 6.374, 19.836], [3.742, 8.052, 17.401], [3.602, 6.524, 19.523], [4.052, 7.874, 14.883], [6.205, 4.7, 17.887], [1.597, 1.28, 15.857], [9.457, 0.874, 13.223], [9.408, 3.584, 13.692], [0.078, 2.813, 16.186], [1.033, 6.558, 19.931], [6.303, 8.003, 17.739], [9.462, 6.38, 16.448], [5.31, 6.107, 15.612], [0.157, 7.915, 15.263], [5.472, 4.46, 13.43], [5.445, 1.071, 14.541], [7.487, 7.279, 15.764], [8.69, 9.459, 12.445], [2.379, 4.624, 19.364], [8.786, 5.898, 12.708], [8.756, 7.794, 13.998]]}, "structure_after_r2SCAN": {"cell_angstrom": [10.5, 10.5, 29.0], "elements": "Si O O Si O O O O O O O O O O Si O O O O Si O Si O Si O O O Si O O Si O Si Si O O O O O Si O O Si Si Si Si Si O O O O O O Si Si O O O Si Si Si Si O O O O O O Si Si O O O O Hf O O Hf Hf O O Hf O O O O O Hf Hf O O Hf Hf O O Hf O O O O O Hf O O O Hf Hf Hf O O Hf O O O Hf O O O O O O O O Hf O Hf Hf Hf Hf O O O O O O O O Hf Hf Hf Hf O O O Sm O Sm O O O O O O O Ca O Ca Ca Sm Sm Ca O", "tags": "100111110011010010000000101011011001100100010100000110010011110011111001221221222221111112221121211121212221121212221122112211212111221212221111111111111111111111", "positions_angstrom": [[5.694, 4.624, 9.866], [6.033, 1.217, 6.477], [3.886, 8.082, 8.793], [4.074, 4.292, 12.45], [4.445, 0.591, 12.144], [4.604, 8.455, 12.841], [0.083, 0.572, 9.657], [6.208, 3.05, 9.711], [4.447, 2.524, 8.204], [1.002, 2.716, 5.44], [3.273, 2.887, 12.46], [8.005, 2.493, 11.669], [8.086, 0.843, 8.163], [1.44, 7.702, 9.91], [3.244, 1.565, 8.733], [6.092, 9.52, 8.009], [0.949, 5.989, 11.962], [9.304, 9.105, 8.212], [6.905, 5.936, 6.206], [1.547, 9.244, 6.044], [5.449, 5.414, 8.456], [9.769, 4.477, 8.673], [0.288, 3.91, 7.572], [2.596, 6.413, 6.167], [6.643, 10.081, 12.867], [10.462, 9.365, 5.765], [8.329, 10.122, 10.491], [6.982, 0.121, 7.179], [3.135, 5.374, 13.233], [4.462, 4.751, 10.913], [2.14, 1.703, 6.055], [9.556, 7.505, 11.171], [5.892, 4.42, 14.893], [4.805, 9.402, 8.98], [7.857, 9.764, 6.111], [8.912, 3.299, 9.355], [0.635, 5.35, 14.513], [8.753, 5.523, 7.982], [1.642, 5.239, 5.569], [3.099, 1.276, 12.688], [5.622, 3.816, 6.304], [9.032, 7.354, 6.148], [8.516, 5.862, 6.418], [1.017, 1.408, 10.699], [4.952, 2.414, 6.653], [9.439, 2.45, 12.496], [9.152, 8.893, 6.576], [4.192, 6.049, 6.147], [2.104, 0.169, 5.503], [2.278, 7.878, 5.462], [9.487, 4.816, 5.558], [2.445, 1.934, 10.077], [0.145, 2.594, 11.382], [5.515, 5.344, 6.82], [2.284, 7.912, 8.544], [5.381, 9.4, 10.478], [2.138, 6.531, 7.722], [2.01, 1.713, 7.691], [9.085, 10.436, 9.157], [1.629, 5.994, 13.411], [0.344, 6.734, 10.635], [7.66, 3.333, 10.357], [3.814, 0.082, 8.571], [1.738, 9.137, 7.647], [0.016, 5.382, 9.776], [1.699, 0.668, 12.034], [7.18, 4.954, 10.651], [1.891, 7.505, 13.958], [5.293, 9.666, 12.071], [0.465, 4.179, 5.982], [3.65, 2.209, 5.705], [3.049, 0.977, 14.265], [7.326, 9.606, 23.198], [2.078, 2.595, 23.215], [7.398, 7.688, 19.187], [2.078, 9.6, 23.203], [4.521, 6.092, 23.264], [2.407, 7.881, 19.032], [5.95, 2.595, 21.723], [9.765, 2.599, 23.261], [7.325, 2.602, 23.191], [0.705, 9.6, 21.731], [9.767, 6.102, 23.255], [0.932, 2.432, 19.531], [9.023, 8.287, 18.228], [9.051, 0.608, 18.026], [5.237, 9.353, 15.619], [9.442, 4.367, 15.447], [4.913, 2.662, 17.673], [2.078, 6.102, 23.213], [4.522, 2.59, 23.259], [0.707, 2.601, 21.74], [10.169, 6.3, 18.067], [-0.145, 9.681, 15.688], [10.091, 4.35, 21.446], [4.979, 9.632, 17.59], [2.114, 7.848, 21.251], [8.642, 5.98, 19.289], [6.461, 9.592, 19.448], [3.576, 9.578, 19.182], [7.362, 7.849, 21.246], [7.536, 4.264, 19.075], [10.089, 7.851, 21.44], [8.59, 3.819, 17.322], [2.117, 4.352, 21.258], [8.62, 7.85, 22.828], [3.37, 0.842, 22.836], [7.423, 0.987, 19.124], [0.985, 9.617, 19.486], [7.364, 4.358, 21.242], [2.442, 0.846, 19.023], [4.521, 9.592, 23.262], [8.695, 2.612, 19.498], [9.767, 9.6, 23.254], [8.617, 0.85, 22.825], [7.361, 0.851, 21.24], [0.479, 4.503, 17.618], [3.726, 4.36, 17.327], [10.09, 0.853, 21.441], [4.834, 0.843, 21.44], [6.269, 0.904, 17.478], [7.478, 4.812, 14.826], [4.839, 4.346, 21.448], [3.37, 7.842, 22.837], [6.152, 2.597, 19.493], [4.869, 6.024, 17.795], [8.617, 4.35, 22.828], [10.41, 9.656, 17.695], [5.952, 9.596, 21.729], [3.57, 2.469, 19.189], [3.802, 0.811, 17.281], [0.996, 7.803, 17.448], [2.114, 0.855, 21.252], [4.838, 7.844, 21.446], [5.465, 2.994, 15.545], [7.327, 6.101, 23.207], [1.104, 0.901, 17.411], [0.708, 6.101, 21.736], [5.956, 6.096, 21.734], [3.373, 4.343, 22.842], [10.085, 2.51, 17.971], [6.138, 6.074, 19.586], [3.706, 7.823, 17.237], [3.547, 6.259, 19.273], [3.971, 7.678, 14.768], [6.152, 4.416, 17.665], [0.859, 0.973, 14.983], [9.64, 1.041, 13.267], [9.403, 3.757, 13.41], [-0.275, 2.583, 15.857], [0.963, 6.314, 19.628], [6.276, 7.68, 17.537], [9.246, 6.265, 16.263], [5.245, 5.853, 15.486], [0.002, 7.619, 15.074], [5.453, 4.286, 13.296], [5.429, 0.832, 14.669], [7.301, 7.168, 15.538], [8.74, 9.453, 12.486], [2.266, 4.347, 19.012], [8.587, 5.844, 12.456], [8.574, 7.611, 13.794]]}, "notes_on_the_results": {"known_limit": "Where our DFT code holds a lanthanide's 4f shell in the core, it uses pslibrary's PAW files with an added f projector. That projector was set by agreement with VASP, so a repeat in VASP isn't wholly independent. "}, "run_times": ["melt and quench of 2 cells with the learned potential PET-MAD, 64 runs (162 atoms): 2,143 to 5,808 s each on 4 vCPUs (AMD EPYC, Intel Xeon).", "r²SCAN relaxation in our DFT code, 128 runs (162 atoms): 126 to 911 s each on 16 vCPUs (AMD EPYC, Intel Xeon).", "HSE06 single point in our DFT code, 4 runs (162 atoms): 661 to 1,191 s each on 16 vCPUs (AMD EPYC, Intel Xeon)."]}